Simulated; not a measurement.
{"formula": "NiIr2Cu", "space_group": "P4mm", "property": "orbital make-up of the electronic states", "method": {"name": "r²SCAN, with Löwdin's projections of the states", "program": "our DFT code", "known_error": "In our tests on 61 crystals, our DFT code and VASP agreed within 0.05 eV on a centre and 1 point on a share nine times in ten, but another choice of orbitals often changes a share by 10 to 60% of itself, and typically moves a centre by 0.1 eV, or by 0.3 for an early metal's d and 0.7 for a metal's p."}, "notes": ["Our DFT code projects the states on free atoms' orbitals, made orthogonal by Löwdin's method, and our own script averages over energy, so counts and shares are approximate.", "A shell's centre is the mean energy of the middle 80% of its filled states, over all its element's atoms, and its marks are the means around their 10% and 90% points. Its count includes its share of the bonds, so a formally empty shell has one too.", "Energies are from the Fermi level, and states are counted down to −12 eV. A shell may have gaps between its marks, so its centre is a mean and needn't be a level. Weight in a distant band can pull a mark far out, and the centre too.", "Densities of states are of both spins, and are converged to about 5%, except beside narrow peaks and in dips. Those at the Fermi level are averaged over about 0.1 eV, so beside a steep edge they take in its tail.", "The rest of the states lies in shells that aren't named, such as most elements' outer s, or in no orbital, as between the atoms. Most metals' empty p shells aren't projected on, so their neighbours' counts and shares take in part of that weight.", "These states are calculated without spin–orbit coupling, which would split Ir 5d."], "caution": "The crystal's structure or ground state is in some doubt; see the notes after the results.", "values": {"filled_shells": {"Ni 3d": {"electrons_per_atom": 8.8, "centre_eV": -1.88, "lower_mark_eV": -4.0, "upper_mark_eV": -0.6}, "Ir 5d": {"electrons_per_atom": 7.9, "centre_eV": -3.89, "lower_mark_eV": -6.8, "upper_mark_eV": -0.9}, "Cu 3d": {"electrons_per_atom": 9.7, "centre_eV": -2.94, "lower_mark_eV": -4.4, "upper_mark_eV": -1.4}}, "states_at_the_fermi_level_per_eV_per_atom": 0.92, "mean_states_per_eV_per_atom_in_ranges_from_the_fermi_level": {"−1.5 to 0 eV": 1.4, "−0.3 to 0 eV": 0.84, "0 to 0.3 eV": 0.93, "0 to 1.5 eV": 0.7}, "shares_at_the_fermi_level_percent": {"Ir 5d": 51, "Ni 3d": 36, "Cu 3d": 6, "the rest": 7}, "states_at_the_fermi_level_per_eV_per_atom_of_its_element": {"Ni 3d": 1.32, "Ir 5d": 0.94, "Cu 3d": 0.22}}, "structure": {"cell": {"a": 2.7, "c": 6.968}, "sites": [["Ni", "1a", 0, 0, 0], ["Ir", "1a", 0, 0, 0.488], ["Ir", "1b", 0.5, 0.5, 0.7534], ["Cu", "1b", 0.5, 0.5, 0.2271]], "relaxed_in": "r²SCAN", "starting_structure": "a calculated one from the Alexandria database"}, "ground_state": {"method": "r²SCAN", "program": "our DFT code", "energy_above_hull_meV_per_atom": 74, "magnetic_order": "ferromagnetic", "kind_of_order_is_decided_in_this_method": false}, "notes_on_the_results": {"notes": ["Within 1.5 eV of the Fermi level the density of states, per eV and atom and averaged over about 0.1 eV, is highest (1.98) at −1.30 eV. Within 1.5 eV of the Fermi level it is lowest (0.30) at the upper end of that range.", "The remaining notes are on the crystal's structure and ground state.", "The magnetic order is undecided, since the lowest states are too close to rank with confidence. DFT often gives a metal weak moments that the real one lacks, so this one's may not be real."]}, "run_times": {"this_property": ["Our DFT code, r²SCAN single point with density of states (4 atoms, 845 k-points, 5,760-point k-mesh for the density of states, spin-polarised): 2.1 min on 4 vCPUs (Intel Xeon)."]}}